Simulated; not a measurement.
{"formula": "Rb2TaOCl5", "space_group": "I4mm", "property": "relaxed structure and formation energy", "method": {"name": "r²SCAN+rVV10", "program": "dft"}, "notes": ["A learned potential took the relaxation's first steps, and DFT finished it. No distortion of lower symmetry was looked for, except any that an order of spins or orbitals brings, so the crystal may be unstable against one.", "The values with spin–orbit coupling rest on a further run, with no atom moved. All the others leave it out.", "The hull is built from a list of measured and predicted phases of these elements, in the same method. Most of those were relaxed by a learned potential and then loosely by DFT, which in a few left the potential's cell as it was.", "In our tests the cohesive energies of 22 transition metals missed by 0.4 eV per atom on average, and a compound carries its elements' errors in proportion.", "A label such as Cl1 counts that element's sites, in the structure's order.", "The formation energy is relative to bcc Rb, bcc Ta, O₂ molecules and Cl₂ molecules.", "Our list of phases has no other structure of this formula, so none was compared.", "The gap of a halide in r²SCAN+rVV10 is typically 25 to 35% too narrow, by our tests."], "values": {"formation_energy_eV_per_atom": -2.196, "energy_above_hull_meV_per_atom": 23, "cohesive_energy_eV_per_atom": 4.35, "band_gap_eV": 2.96, "gap_is_direct": false, "least_direct_gap_eV": 2.98, "density_g_per_cm3": 3.82, "volume_Å3_per_atom": 26.36, "magnetic_order": "none", "formation_energy_with_spin_orbit_eV_per_atom": -2.194, "band_gap_with_spin_orbit_eV": 2.93, "least_direct_gap_with_spin_orbit_eV": 2.94, "dimensions_of_bonding": 3, "is_polar": true, "nearest_neighbours_Å": {"Ta–O": 1.74, "Ta–Cl": 2.4, "Rb–Cl": 3.42}, "neighbours": {"Rb": "10 Cl (2 at 3.42, 4 at 3.49 and 4 at 3.52 Å) and 2 O at 3.47 Å [RbCl₁₀O₂ cuboctahedron]", "Ta": "1 O at 1.74 Å and 5 Cl (4 at 2.40 and 1 at 2.62 Å) [TaOCl₅ octahedron, uneven bonds, angles 84 to 96°]", "O": "1 Ta at 1.74 Å and 4 Rb at 3.47 Å", "Cl1": "1 Ta at 2.62 Å and 4 Rb at 3.42 Å", "Cl2": "1 Ta at 2.40 Å and 4 Rb (2 at 3.49 and 2 at 3.52 Å)"}, "lowest_mixture_of_other_formulas": [{"formula": "Rb2Ta3O5Cl7", "space_group": "C2/c", "share_of_atoms": 0.378, "formation_energy_eV_per_atom": -2.483, "structure_is_by_analogy": true}, {"formula": "RbTaCl6", "space_group": "C2/c", "share_of_atoms": 0.356, "formation_energy_eV_per_atom": -1.893, "structure_is_from": "the Materials Project"}, {"formula": "RbCl", "space_group": "Pm-3m", "share_of_atoms": 0.267, "formation_energy_eV_per_atom": -2.282, "structure_is_from": "the Materials Project"}], "energy_above_that_mixture_meV_per_atom": 23}, "structure": {"cell": {"a": 6.842, "c": 10.134}, "sites": [["Rb", "4b", 0, 0.5, 0], ["Ta", "2a", 0, 0, 0.2287], ["O", "2a", 0, 0, 0.0568], ["Cl", "2a", 0, 0, 0.4873], ["Cl", "8c", 0.247, 0.247, 0.252]], "relaxed_in": "r²SCAN+rVV10", "before_relaxation": {"source": "a calculated one from the Alexandria database", "space_group": "I4mm", "cell": {"a": 7.069, "c": 10.644}, "sites": [["Rb", "4b", 0, 0.5, 0], ["Ta", "2a", 0, 0, 0.2313], ["O", "2a", 0, 0, 0.0657], ["Cl", "2a", 0, 0, 0.4803], ["Cl", "8c", 0.2409, 0.2409, 0.2527]]}}, "notes_on_the_results": {"notes": ["The RbCl in the mixture lies 5 meV per atom below its usual form, which is in space group Fm-3m (COD 9009736).", "No moments survive from a start with parallel spins.", "The band gap is indirect, from Γ to the zone-boundary point k = (0, 0, 1). The least direct gap lies at Γ. Here k is in the reciprocal axes of the conventional cell."], "on_the_method": {"known_error": "On compounds with a large volume per atom in our tests, it missed measured formation enthalpies by 0.06 eV per atom and volumes by 1.7% on average. Its competing phases and elements may have used any of our builds. Put on one zero, their energies agreed within 0.13 meV per atom in nine of ten, but about one magnetic run in fifty ended in another state."}}, "run_times": {"relaxation_and_ground_state": ["The learned potential PET-MAD, first guess at the structure, which DFT may not use (9 atoms): 15 s on 4 vCPUs (Intel Xeon).", "r²SCAN+rVV10 single point, 3 runs (9 atoms): from 6 s (3×3×3 k-mesh) to 26 s (75 k-points, spin-polarised) on 4 vCPUs (Intel Xeon), summing to 48 s.", "r²SCAN+rVV10 relaxation (9 atoms, 75 k-points, 6 steps): 17 s on 4 vCPUs (Intel Xeon).", "r²SCAN+rVV10 single point with band energies, 2 runs (9 atoms, 75 k-points): 10 s (bands at 6 k-points) and 14 s (bands at 34 k-points) on 4 vCPUs (Intel Xeon).", "r²SCAN+rVV10+SOC single point with band energies (9 atoms, 3×3×3 k-mesh, bands at 8 k-points): 9 s on 16 vCPUs (Intel Xeon).", "Together these used 9.3 vCPU-minutes."]}}